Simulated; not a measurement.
{"formula": "Cs3LaBr6", "space_group": "C2/c", "property": "surface energy and band edges", "of": {"face": "(1 0 -1)", "termination": "Cs, with Br at 0.83 Å beneath it as cut"}, "method": {"name": "r²SCAN+rVV10 on a slab", "program": "dft"}, "notes": ["The cut isn't flat, but goes round some atoms.", "The cut breaks 12.6 Cs–Br (3.55 to 3.83 Å) bonds per nm², for the two new faces together.", "The slab is bare and stoichiometric. A learned potential (PET-OMat) chose its cut and starting positions, from which r²SCAN+rVV10 relaxed it, with its middle held.", "The remaining notes are on the crystal's structure and ground state.", "The gap of a halide in r²SCAN+rVV10 is typically 25 to 35% too narrow, by our tests."], "caution": "Some of these results are doubtful; see the notes after them.", "structure": {"cell": {"a": 28.416, "b": 8.59, "c": 13.624, "beta": 98.93}, "sites": [["Cs", "8f", 0.049, 0.2054, 0.9221], ["Cs", "8f", 0.1565, 0.1835, 0.6449], ["Cs", "8f", 0.159, 0.3238, 0.2961], ["La", "4c", 0.25, 0.25, 0], ["La", "4e", 0, 0.2985, 0.25], ["Br", "8f", 0.058, 0.2597, 0.4433], ["Br", "8f", 0.0606, 0.0561, 0.1798], ["Br", "8f", 0.0599, 0.444, 0.6991], ["Br", "8f", 0.1725, 0.038, 0.9171], ["Br", "8f", 0.17, 0.4511, 0.0308], ["Br", "8f", 0.2495, 0.1085, 0.197]], "relaxed_in": "r²SCAN+rVV10", "starting_structure": "a calculated one from the Materials Project", "slab": {"atoms": 120, "thickness_A": 19.4, "surface_cell": {"a": 8.59, "b": 29.55, "gamma": 90.0}}}, "values": {"surface_energy_J_per_m2": null, "ionisation_energy_eV": null, "electron_affinity_eV": null}, "ground_state": {"method": "r²SCAN+rVV10", "program": "dft", "energy_above_hull_meV_per_atom": 16, "magnetic_order": "none"}, "notes_on_the_results": {"notes": ["Those differ slightly, which adds to the error of any difference between the runs, and can by itself fail a check.", "More than 3.5 Å below the face, neighbouring atoms move 0.9 Å against each other as the slab relaxes, so it may no longer be a piece of this crystal. So its figures are unreliable, and none is given as a value.", "The remaining notes are on the crystal's structure and ground state.", "Another structure of this formula, one built by analogy with a form of Cs₃LaI₆, in space group P4_2/m, lies 5 meV per atom below the crystal."], "on_the_method": {"known_error": "None applies, since it gives no value."}}, "run_times": {"this_property": ["The learned potential PET-OMat, first guess at the structure, which DFT may not use (40 atoms): 13 s on 4 vCPUs (Intel Xeon).", "The learned potential PET-OMat, screening and relaxations of candidate slabs, 3 runs (at most 128 atoms): from 1.9 min (1 face) to 9.0 min (16 faces) on 16 vCPUs (Intel Xeon), summing to 13 min.", "r²SCAN+rVV10 relaxation in a fixed cell, 7 runs (cell with vacuum): from 47 s (40 atoms, 4 k-points, 5 steps) to 4.5 min (160 atoms, 2 k-points, 9 steps) on 16 vCPUs (AMD EPYC), summing to 15 min.", "r²SCAN+rVV10 single point, 19 runs: from 12 s (40 atoms, 12 k-points) to 8.9 min (80 atoms, 28 k-points, cell with vacuum) on 16 vCPUs, summing to 36 min.", "r²SCAN+rVV10 single point with band energies, 5 runs: from 12 s (40 atoms, 6 k-points, bands at 1 k-point) to 6.5 min (160 atoms, 4 k-points, bands at 14 k-points, cell with vacuum) on 16 vCPUs (AMD EPYC), summing to 13 min.", "HSE06 single point (40 atoms, 4 k-points): 21 s on 32 vCPUs (AMD EPYC).", "HSE06 single point (40 atoms, 2 k-points, cell with vacuum): 45 s on 16 vCPUs (AMD EPYC).", "r²SCAN+rVV10 single point (80 atoms, 6 k-points, cell with vacuum): 13 min on 16 vCPUs (AMD EPYC).", "r²SCAN+rVV10 single point (80 atoms, 28 k-points, cell with vacuum): 12 min on 32 vCPUs (AMD EPYC).", "Together these used 31 vCPU-hours.", "These runs were for 7 cuts of its faces together."]}}